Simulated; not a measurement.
{"property": "capture of carriers at a defect's level", "host": "β-Ga₂O₃", "formula": "Ga2O3", "space_group": "C2/m", "defect": "C on a site of O next to an interstitial H", "symbol": "C_O–H_i", "level": "(+2/+1)", "lies_on": "site 1 of O's 3 kinds (3 Ga at a mean 1.91 Å in the crystal)", "series": ["Capture at the levels of C_O–H_i in β-Ga₂O₃", "Capture at the (+2/+1) level of C_O in β-Ga₂O₃, alone and with a neighbouring defect", "Capture at the (+2/+1) level of H_i in β-Ga₂O₃, alone and with a neighbouring defect"], "method": "Every value is calculated by DFT, and not measured, in our plane-wave PAW DFT code. Each is under its method's name: the screened hybrid HSE06; DD-r²SCAN, which is r²SCAN with a share of 1/ε∞ = 0.265 of unscreened exact exchange; the middle-range hybrid HISS; or plain r²SCAN, whose gap is too narrow. The cell has 170 sites, on r²SCAN's lattice, with one mean-value k-point and smooth cutoffs centred on 510 eV (HSE06 and HISS) and 540 eV (DD-r²SCAN and r²SCAN). Each charge's start came from a search of many sites, shapes and spins in r²SCAN and HSE06, on an earlier build. HSE06 relaxed those starts. To find two states that a downhill path joins, one charge's structure is then given the other charge and relaxed. Each method relaxed both states at those spins, and followed each along the line through the minima, with closed shells kept unpolarised. Lower electronic states were searched for at both minima's structures, and not at the other points. The points take a looser SCF tolerance than the default, which moved a test's energy by under 0.2 meV. Where the carrier leaves its orbital on the defect, the difference of the two curves is extended as a straight line. Levels have Kumagai and Oba's correction (Phys. Rev. B 89, 195205), and count from that method's own band edges. The ions beyond the cell are added, as a second vibration that a point charge displaces, to the relaxation energies, Huang–Rhys factors, light, barriers and cross-sections. Cross-sections follow Alkauskas, Yan and Van de Walle (Phys. Rev. B 90, 075202), on each method's anharmonic curves. All take HSE06's electron–phonon coupling with the bands within 26 meV of the edge, uncorrected for the cell's charge, and a point charge's Sommerfeld factor at HSE06's harmonic mean mass. That analysis is by our own code. There is no spin–orbit coupling, dispersion term, vibrational entropy or narrowing of the gap by vibrations.", "lab_check": {"result": "This kind missed most of the marks that were set before it was compared with measurements. Only its levels passed. The figures are HSE06's, mostly for Si, Ge and GaN, and no gate oxide or silicon nitride was checked.", "levels": "Passed in HSE06 and DD-r²SCAN, and missed in the other two. 55 of 57 were found, and missed by 0.13 eV on average (10% of the gap), and by up to 0.67. DD-r²SCAN's missed by 0.13, HISS's by 0.18 and r²SCAN's by 0.28. Differences within a host missed by 0.14 eV, which is 90% of their mean size, though those over 0.2 eV had the right sign in 93% of pairs. The only three in oxides (Ga₂O₃ and ZnO) were all about 0.4 eV too shallow (34 to 71% of their depth). HSE06's gaps of GaN and AlN are 8% too narrow, and the other hybrids' 5 to 16% too wide. Oxides' gaps may be further off.", "relaxation_energies": "Missed. 20 were too large by 0.17 eV on average (53% of the measured mean), as an offset and not a factor, and the other hybrids' were larger still. In GaN about 0.07 eV of that comes from how the measured ones are defined. Changes within a host were good to 28%, and those over 0.1 eV had the right sign in 96% of pairs. Ten phonon energies were 37% too low, largely as they leave out the ions beyond the cell.", "light": "Missed. All 16 energies were too low, by 0.45 eV on average (17%; DD-r²SCAN's missed by 12% and HISS's by 11%) and by up to 1.3 in ZnO, though changes over 0.2 eV within a host all had the right sign. Ten widths in GaN were within 11% on average, but their order was unreliable.", "cross_sections": "Missed badly. 30 of 44 got a value. The 16 that release under three times their relaxation energy were off by a median factor of 10, and by up to 10⁵. The other 14 were off by a median factor of about 6,000, and by up to 10¹⁰ or more, nearly all too low, as were all 7 at attractive centres.", "barriers": "Missed. The cross-sections' own had a value for only 11, which missed by 0.02 eV on average, or as much as their size. Of the 16 classical barriers on the curves, 8 were under 0.1 eV, and the rest were 0.12 to 2.3 eV. So a high barrier or a small cross-section here doesn't show that the real capture is slow."}, "known_error": "A random sample, of 69 levels of 25 defects, was repeated in HSE06 in a cell about twice as large, at one k-point. In gaps over 2 eV the levels moved by 0.3% of the gap on average, the relaxation energies by 1.5% of their mean and the barriers by 5% of theirs. In narrower gaps those were 1.3%, 7% and 27%, the last mostly in a few cases. Cross-sections typically moved under twofold, but at worst by over 10⁵ (in Ge). By the later, fuller set of those repeats, about one in nine distances between the minima, and one in seven Huang–Rhys factors, moved by 10% or more. Searching 26 crossings in all coordinates changed their barriers by about 20% of their mean, and lowered 5 by over 0.1 eV. In a small cell, VASP's HSE06 repeated 172 sums of the two relaxation energies to 0.3% of their mean in the wider gaps, and to 0.5% in the narrower. In one more it ended in another electronic state, and was 55% higher. A barrier that rests on an extended curve is rough. Searching 61 defects again, with three times the random moves, found a lower state at 7 of their 183 stable charges (4%).", "definitions": "Q is the mass-weighted distance along the straight line from the higher charge's minimum (x = 0) to the lower's (x = 1). A charge's relaxation energy is its energy at the other's structure above its own minimum. Its phonon energy is from the cell's curvature along Q about that minimum, and its Huang–Rhys factor counts the phonons in its relaxation. A barrier on the curves is the least classical energy at which the two states meet, with the carrier at its band's edge. Tunnelling or a crossing off the line can make a real activation energy far lower, and a repulsive centre's field adds to it. Marcus's is (released − λ)²/4λ, for the mean relaxation energy λ, where the two are within twofold. A capture is inverted if it releases more than the final charge's relaxation energy. Light's energies are vertical ones, between the level and that band's edge. They're given where they lie in the gap and both charges keep the carrier on the defect, and don't show that it glows. A width is at half height, for a Gaussian. It takes one vibration along the line for all those in the cell, and so is narrower than they would give wherever soft and stiff ones both take part. A cross-section is for direct capture by many phonons alone, into one final structure, and is the coefficient over √(3kT/m), with the density-of-states mass. It leaves out capture through excited or hydrogen-like states, other vibrations, Auger capture and light, so a real one can be far larger. The carrier is taken to be in its band, though many oxides trap holes by themselves. A host's atom between the sites, with an empty site beside it, has sometimes just swung aside by about 1 Å, with its bonds whole. A small v is a vacancy.", "notes_with_values_in_HSE06_unless_they_name_another_method": ["In this host HSE06 traps a hole with no defect, about 0.24 eV from its band's edge. So a defect binds one only by as much as its level is deeper than that.", "Some of these results are doubtful; see the notes after them."], "band_gap_eV": {"HSE06": 4.21, "DD-r²SCAN": 5.54, "HISS": 5.39, "r²SCAN": 3.02}, "level_above_valence_band_eV": {"HSE06": 1.96, "DD-r²SCAN": 2.77, "HISS": 2.65, "r²SCAN": 1.13}, "distance_between_the_minima_u½Å": {"HSE06": 3.21, "DD-r²SCAN": 3.43, "HISS": 3.57, "r²SCAN": 3.03}, "longest_move_of_an_atom_Å": {"HSE06": 0.57, "DD-r²SCAN": 0.57, "HISS": 0.57, "r²SCAN": 0.54}, "part_of_each_relaxation_energy_from_ions_beyond_the_cell_eV": 0.3, "states": [{"charge": 2, "net_spin_μB": 1, "structure_in_HSE06": "One C lies between the sites, with 1 H at 1.09 Å, 1 O at 1.37 Å and 1 Ga at 1.96 Å. One H lies between the sites, with 1 C at 1.09 Å, 3 O at 2.04 to 2.35 Å and 3 Ga at 2.32 to 2.43 Å. A 3-fold site of O is empty, 1.03 Å from the C and 1.04 Å from the H. Those two atoms are 1.09 Å apart. Of the host's other atoms, these have drawn apart: Ga–O from 1.94 to 2.82 Å.", "relaxation_energy_eV": {"HSE06": 1.49, "DD-r²SCAN": 1.64, "HISS": 1.71, "r²SCAN": 1.31}, "phonon_energy_meV": {"HSE06": 39, "DD-r²SCAN": 39, "HISS": 38, "r²SCAN": 39}, "Huang_Rhys_factor": {"HSE06": 34.0, "DD-r²SCAN": 38.0, "HISS": 41.0, "r²SCAN": 29.0}}, {"charge": 1, "net_spin_μB": 0, "structure_in_HSE06": "One C lies 0.84 Å from a 3-fold site of O, with 1 H at 1.09 Å, 1 O at 1.50 Å and 2 Ga at 1.94 to 2.02 Å. One H lies between the sites, with 1 C at 1.09 Å, 3 O at 2.07 to 2.26 Å and 3 Ga at 2.23 to 2.43 Å. Those two atoms are 1.09 Å apart. Of the host's other atoms, these have drawn apart: Ga–O from 1.94 to 2.89 Å.", "relaxation_energy_eV": {"HSE06": 1.93, "DD-r²SCAN": 2.12, "HISS": 2.21, "r²SCAN": 1.79}, "phonon_energy_meV": {"HSE06": 47, "DD-r²SCAN": 47, "HISS": 46, "r²SCAN": 47}, "Huang_Rhys_factor": {"HSE06": 39.0, "DD-r²SCAN": 42.0, "HISS": 45.0, "r²SCAN": 36.0}}], "electron_capture": {"reaction": "C_O–H_i(+2) + e⁻ → C_O–H_i(+1)", "centre": "attractive", "energy_released_eV": {"HSE06": 2.25, "DD-r²SCAN": 2.77, "HISS": 2.74, "r²SCAN": 1.89}, "barrier_rests_on_an_extended_curve_in": "r²SCAN", "barrier_on_the_curves_eV": {"HSE06": 0.02, "DD-r²SCAN": 0.09, "HISS": 0.06, "r²SCAN": 0.0}, "Marcus's_barrier_eV": {"HSE06": 0.04, "DD-r²SCAN": 0.11, "HISS": 0.08, "r²SCAN": 0.02}, "emitted_light_eV": {"HSE06": 0.32, "DD-r²SCAN": 0.65, "HISS": 0.54, "r²SCAN": 0.1}, "absorbed_light_that_frees_the_carrier_eV": {"HSE06": 3.75, "DD-r²SCAN": 4.42, "HISS": 4.45}, "doubts_on_the_cross_section": "An attractive centre often captures much faster through its hydrogen-like states.", "direct_multiphonon_cross_section_at_300_K_cm²": {"HSE06": 8.3e-15, "DD-r²SCAN": 1.7e-15, "HISS": 4e-15, "r²SCAN": 1.2e-14}, "its_range_among_the_hybrids_in_decades": 0.7, "in_HSE06": {"coupling_eV_per_u½Å": 0.0093, "coupling_taken_at": "C_O–H_i(+1)", "Sommerfeld_factor_at_300_K": 15.0, "coefficient_at_300_K_cm³_per_s": 1.9e-07, "cross_section_cm²": {"150 K": 1.5e-14, "450 K": 5.7e-15}, "its_activation_energy_near_300_K_eV": -0.02}}, "hole_capture": {"reaction": "C_O–H_i(+1) + h⁺ → C_O–H_i(+2)", "centre": "repulsive", "energy_released_eV": {"HSE06": 1.96, "DD-r²SCAN": 2.77, "HISS": 2.65, "r²SCAN": 1.13}, "barrier_on_the_curves_eV": {"HSE06": 0.09, "r²SCAN": 0.01}, "Marcus's_barrier_eV": {"HSE06": 0.01, "DD-r²SCAN": 0.1, "HISS": 0.06, "r²SCAN": 0.03}, "emitted_light_eV": {"HSE06": 0.46, "DD-r²SCAN": 1.12, "HISS": 0.94}, "its_width_at_0_K_eV": {"DD-r²SCAN": 0.5, "HISS": 0.51}, "absorbed_light_that_frees_the_carrier_eV": {"HSE06": 3.89, "DD-r²SCAN": 4.89, "HISS": 4.85, "r²SCAN": 2.92}, "doubts_on_the_cross_section": "With the coupling at C_O–H_i(+1) instead, HSE06 gives 2.7e-21 cm². A point charge overstates the repulsion of so heavy or weakly screened a carrier.", "direct_multiphonon_cross_section_at_300_K_cm²": {"HSE06": 3.8e-19, "DD-r²SCAN": 2.2e-22, "HISS": 3.5e-21, "r²SCAN": 1.7e-18}, "its_range_among_the_hybrids_in_decades": 3.2, "in_HSE06": {"coupling_eV_per_u½Å": 0.06, "coupling_taken_at": "C_O–H_i(+2)", "Sommerfeld_factor_at_300_K": 1.4e-05, "coefficient_at_300_K_cm³_per_s": 2.3e-12, "cross_section_cm²": {"150 K": 1.1e-20, "450 K": 2.3e-18}, "its_activation_energy_near_300_K_eV": 0.12}}, "agreement_between_methods": {"the_level_lies": {"in the gap's lower half": "HSE06, DD-r²SCAN, HISS and r²SCAN"}, "the_lower_barrier_on_the_curves_is": {"the electron's": "HSE06, DD-r²SCAN and HISS", "neither, within 0.05 eV or both too high": "r²SCAN"}, "the_electron's_capture_is": {"inverted": "HSE06, DD-r²SCAN, HISS and r²SCAN"}, "the_hole's_capture_is": {"inverted": "HSE06, DD-r²SCAN and HISS", "not inverted": "r²SCAN"}, "range_of_λ_among_the_hybrids_as_percent_of_its_mean": 13}, "atoms_in_HSE06": {"orbital_that_takes_the_carrier": "By Löwdin's projections at x = 0.4 and one k-point, which can make like atoms differ, it has 50% on C1 (mostly p), 11% on Ga2 (mostly p), 9% on O1 (mostly p) and 5% on O5 (mostly p), and 1% on the half of the atoms that is furthest from the defect.", "bonds_and_near_distances_that_change_most_Å_from_+2_to_+1": ["Ga2–C1 2.433 → 2.021", "Ga2–O6 1.928 → 2.084", "Ga2–O4 2.076 → 2.226", "O1–Ga5 2.236 → 2.101", "O1–C1 1.375 → 1.500", "O3–Ga6 2.059 → 1.992"], "columns": "atom | place at x = 0, in Å from the defect's middle | move to x = 1, in Å | moments at x = 0 and 1, in μB | Bader charges likewise", "nearest_atoms": ["C1 | 0.20 -0.36 -0.45 | -0.17 0.02 0.11 | 0.50 0.00 | 0.06 -0.36", "H1 | 0.37 0.25 0.43 | -0.07 0.39 -0.40 | 0.04 0.00 | -0.01 -0.07", "O1 | 1.36 -1.01 -0.83 | -0.04 0.07 0.01 | 0.13 0.00 | -1.25 -1.21", "Ga1 | -1.04 0.05 -1.90 | -0.03 -0.02 0.02 | 0.04 0.00 | 1.83 1.77", "O2 | 0.93 1.63 1.85 | 0.03 0.04 0.04 | 0.00 0.00 | -1.34 -1.34", "Ga2 | -0.96 -1.58 1.31 | 0.12 0.10 -0.23 | 0.09 0.00 | 1.97 1.88", "Ga3 | -1.01 1.83 1.42 | 0.02 -0.03 0.01 | 0.01 0.00 | 2.01 2.01", "O3 | 0.94 -1.43 1.97 | 0.07 0.00 0.06 | 0.03 0.00 | -1.34 -1.35", "Ga4 | 2.31 1.68 0.55 | 0.01 0.01 0.03 | 0.01 0.00 | 1.98 1.98", "O4 | -1.10 0.12 2.48 | 0.02 0.05 0.06 | 0.01 0.00 | -1.33 -1.34", "O5 | -0.60 -2.99 0.05 | 0.03 -0.08 -0.06 | 0.05 0.00 | -1.32 -1.34", "Ga5 | 2.19 0.24 -2.48 | -0.07 -0.02 0.11 | 0.01 0.00 | 2.04 2.04", "O6 | -1.10 -2.96 2.65 | 0.02 0.04 -0.07 | 0.00 0.00 | -1.35 -1.34", "Ga6 | 0.80 -2.94 3.35 | -0.01 0.02 -0.03 | 0.00 0.00 | 2.05 2.05"]}, "curves_in_HSE06": {"columns": "x | Q in u½Å | the cell's energy in eV above its own minimum, of C_O–H_i(+2) | of C_O–H_i(+1). Brackets mark a point that the curve leaves out, as one charge's electrons are changing their state there or before it, and a dash one that wasn't obtained.", "points": ["-1.05 | -3.36 | 2.577 | –", "-0.77 | -2.48 | 1.396 | (4.262)", "-0.52 | -1.67 | 0.615 | (3.326)", "-0.29 | -0.94 | 0.183 | 2.536", "0.00 | 0.00 | 0.000 | 1.635", "0.20 | 0.64 | 0.070 | 1.126", "0.40 | 1.28 | 0.249 | 0.698", "0.60 | 1.93 | 0.503 | 0.347", "0.80 | 2.57 | 0.817 | 0.097", "1.00 | 3.21 | 1.198 | 0.000", "1.25 | 4.01 | 1.807 | 0.182", "1.44 | 4.63 | (2.466) | 0.620", "1.65 | 5.30 | (3.423) | 1.413", "1.86 | 5.98 | – | 2.611"]}, "host_crystal": {"primitive_cell_Å": ["0.0000 3.0398 0.0000", "-1.3888 0.0000 5.6410", "6.1283 -1.5199 0.0022"], "supercell_matrix": [[-2, -2, -1], [-4, 1, 0], [1, -1, -2]], "nearest_image_Å": 12.6, "means_over_directions_in_r²SCAN": {"optical_permittivity": 3.78, "static_permittivity": 11.0, "mean_longitudinal_optical_phonon_meV": 80}, "masses_of_one_band_and_valley_in_HSE06": {"electron": {"density_of_states": 0.27, "harmonic_mean": 0.27}, "hole": {"density_of_states": 3.7, "harmonic_mean": 3.6}}}, "notes_on_the_results": {"notes_with_values_in_HSE06_unless_they_name_another_method": ["In C_O–H_i(+2), C has left its site.", "C_O–H_i(+2) is never the lowest charge (a negative U), by at least 0.42 eV: +3 and +1 are equal at 2.34 eV from the valence band's edge, though their lowest states and its own aren't all on one kind of site.", "This C_O–H_i(+1) lies 0.04 eV above the lowest that was found at that charge, which lies on site 3 of O's 3 kinds (3 Ga at a mean 1.87 Å in the crystal). The level between the two charges' lowest states, which needs a change of site, is at 1.92 eV from the valence band's edge."]}, "run_times": ["HSE06 relaxation and search for lower electronic states in our DFT code, 3 runs (171 atoms): 21 to 25 s each on one H100.", "HSE06 in our DFT code: both charges' relaxations, the points of both curves, and the searches for lower electronic states (171 atoms): 194 s on one H100.", "HSE06 relaxation of the perfect supercell, and band edges in the primitive cell, in our DFT code (170 atoms): 19 s on one H200.", "HSE06 electron–phonon couplings with the band edges in our DFT code (171 atoms): 181 s on one H100.", "DD-r²SCAN in our DFT code: both charges' relaxations, the points of both curves, and the searches for lower electronic states (171 atoms): 327 s on one H100.", "DD-r²SCAN relaxation of the perfect supercell, and band edges in the primitive cell, in our DFT code (170 atoms): 17 s on one H200.", "HISS in our DFT code: both charges' relaxations, the points of both curves, and the searches for lower electronic states (171 atoms): 254 s on one H100.", "HISS relaxation of the perfect supercell, and band edges in the primitive cell, in our DFT code (170 atoms): 51 s on one H200.", "r²SCAN in our DFT code: both charges' relaxations, the points of both curves, and the searches for lower electronic states (171 atoms): 1,168 s on 32 vCPUs (AMD EPYC 9755).", "r²SCAN relaxation of the perfect supercell, and band edges in the primitive cell, in our DFT code (170 atoms): 20 s on 32 vCPUs (AMD EPYC)."]}